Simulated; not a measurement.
{"formula": "V2Co3Ni3", "space_group": "Pmmm", "property": "orbital make-up of the electronic states", "method": {"name": "r²SCAN, with Löwdin's projections of the states", "program": "our DFT code", "known_error": "In our tests on 61 crystals, our DFT code and VASP agreed within 0.05 eV on a centre and 1 point on a share nine times in ten, but another choice of orbitals often changes a share by 10 to 60% of itself, and typically moves a centre by 0.1 eV, or by 0.3 for an early metal's d and 0.7 for a metal's p."}, "notes": ["Our DFT code projects the states on free atoms' orbitals, made orthogonal by Löwdin's method, and our own script averages over energy, so counts and shares are approximate.", "A shell's centre is the mean energy of the middle 80% of its filled states, over all its element's atoms, and its marks are the means around their 10% and 90% points. Its count includes its share of the bonds, so a formally empty shell has one too.", "Energies are from the Fermi level, and states are counted down to −12 eV, or −17 for V 3d. A shell may have gaps between its marks, so its centre is a mean and needn't be a level. Weight in a distant band can pull a mark far out, and the centre too.", "Densities of states are of both spins, and are converged to about 5%, except beside narrow peaks and in dips. Those at the Fermi level are averaged over about 0.1 eV, so beside a steep edge they take in its tail.", "The rest of the states lies in shells that aren't named, such as most elements' outer s, or in no orbital, as between the atoms. Most metals' empty p shells aren't projected on, so their neighbours' counts and shares take in part of that weight.", "The remaining notes are on the crystal's structure and ground state.", "r²SCAN puts the magnetic metals Cr, Fe and Co too low in energy beside many of their compounds, so one that has been made can seem unstable, most of all where that element is among its competing phases.", "r²SCAN can give a metal moments that are too large, or that the real one lacks, and can choose the wrong order."], "values": {"filled_shells": {"V 3d": {"electrons_per_atom": 3.9, "centre_eV": -2.93, "lower_mark_eV": -5.0, "upper_mark_eV": -0.9}, "Co 3d": {"electrons_per_atom": 7.8, "centre_eV": -2.6, "lower_mark_eV": -4.5, "upper_mark_eV": -0.9}, "Ni 3d": {"electrons_per_atom": 8.8, "centre_eV": -2.57, "lower_mark_eV": -4.3, "upper_mark_eV": -1.1}}, "states_at_the_fermi_level_per_eV_per_atom": 0.58, "mean_states_per_eV_per_atom_in_ranges_from_the_fermi_level": {"−1.5 to 0 eV": 1.09, "−0.3 to 0 eV": 0.53, "0 to 0.3 eV": 0.62, "0 to 1.5 eV": 1.42}, "shares_at_the_fermi_level_percent": {"Co 3d": 34, "V 3d": 33, "Ni 3d": 27, "the rest": 6}, "states_at_the_fermi_level_per_eV_per_atom_of_its_element": {"V 3d": 0.77, "Co 3d": 0.52, "Ni 3d": 0.42}}, "structure": {"cell": {"a": 3.513, "b": 3.565, "c": 6.975}, "sites": [["V", "2q", 0, 0, 0.2499], ["Co", "1b", 0.5, 0, 0], ["Co", "1d", 0.5, 0, 0.5], ["Co", "1e", 0, 0.5, 0], ["Ni", "1g", 0, 0.5, 0.5], ["Ni", "2t", 0.5, 0.5, 0.2497]], "relaxed_in": "r²SCAN", "starting_structure": "a calculated one from the Alexandria database"}, "ground_state": {"method": "r²SCAN", "program": "our DFT code", "energy_above_hull_meV_per_atom": 36, "magnetic_order": "ferrimagnetic"}, "notes_on_the_results": {"notes": ["Within 1.5 eV of the Fermi level the density of states, per eV and atom and averaged over about 0.1 eV, is highest (2.43) at +0.70 eV. It stays above half of that from +0.38 to +1.18 eV. Within 1.5 eV of the Fermi level it is lowest (0.37) at −0.35 eV."]}, "run_times": {"this_property": ["Our DFT code, r²SCAN single point with density of states (8 atoms, 500 k-points, 3,420-point k-mesh for the density of states, spin-polarised): 73 s on 16 vCPUs (Intel Xeon)."]}}